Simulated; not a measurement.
{"formula": "SrIr2Sn2", "space_group": "I4/mmm", "property": "band gap", "method": {"name": "HSE06, without phonons or spin–orbit coupling", "program": "dft", "known_error": "In our tests HSE06 closed several narrow gaps, of up to 0.3 eV, and an optical one of 0.75 eV. A zero can also be false where the real crystal has a lower symmetry."}, "values": {"band_gap_eV": 0.0, "band_gap_with_spin_orbit_eV": null}, "structure": {"cell": {"a": 4.428, "c": 11.51}, "sites": [["Sr", "2a", 0, 0, 0], ["Ir", "4d", 0, 0.5, 0.25], ["Sn", "4e", 0, 0, 0.3703]], "relaxed_in": "r²SCAN", "starting_structure": "a calculated one from the Open Quantum Materials Database"}, "ground_state": {"method": "r²SCAN", "program": "dft", "energy_above_hull_meV_per_atom": 49, "band_gap_eV": 0.0, "band_gap_with_spin_orbit_eV": 0.0, "magnetic_order": "none"}, "notes_on_the_results": {"notes": ["HSE06 with spin–orbit coupling wasn't run, since so plain a metal would have no gap with it either.", "The remaining notes are on the crystal's structure and ground state.", "The crystal lies 49 meV per atom above another structure of this formula, one from OQMD in space group P4/nmm."]}, "run_times": {"this_property": ["HSE06 single point with band energies (5 atoms, 147 k-points, bands at 8 k-points): 16 s on 16 vCPUs (Intel Xeon)."]}}